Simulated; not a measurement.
{"formula": "Ca2VO4Cl", "space_group": "Pbcm", "property": "point defect", "of": {"defect": "Co on V's site"}, "method": {"name": "r²SCAN supercell at one k-point, searched from several starting structures in PBEsol, corrected for its size, and set against HSE06's band edges", "program": "VASP 6.6.1, with our DFT code for the band edges and the permittivity, and pydefect 0.10.1 for the correction", "known_error": "Twenty-nine levels of Ti to Cu, nearly all in tetrahedral semiconductors, were 0.2 eV from measured ones on average, but both in gaps of over 3.5 eV were 0.8 too high; formation energies were 0.5 eV off for Schottky and Frenkel pairs, nearly all in halides, and a like calculation of neutral oxygen vacancies was 0.8 eV off."}, "notes": ["Charges from +2 to −4 were calculated, in a supercell of 64 atoms whose images lie 9.5 Å apart. There, at one mean-value k-point, away from Γ, VASP relaxed 33 defect structures with PBEsol, and then, with r²SCAN, the best at each charge that the defect held. A relaxation stops, often at its first step in the second functional, once it is predicted to gain under 4 meV more in the first or 8 meV in the second, and that gain is counted. One that runs out of steps may have up to 50 meV left. The size correction (after Kumagai and Oba) uses a static permittivity of 8.7 to 11.1 by axis.", "Only the nearest neighbours are listed, so longer bonds may be left out.", "The remaining notes are on the crystal's structure and ground state.", "In our tests on thirteen oxides of pentavalent V, the gap in r²SCAN was from 13% narrower than the measured one to 30% wider, and more often wider."], "caution": "Some of these results are doubtful; see the notes after them.", "values": {"stable_charges": null, "transition_levels": null, "formation_energy_with_fermi_level_at_valence_band_top_eV": null, "formation_energy_with_fermi_level_in_mid_gap_eV": null}, "structure": {"cell": {"a": 6.291, "b": 7.13, "c": 11.036}, "sites": [["Ca", "4c", 0.1207, 0.25, 0], ["Ca", "4d", 0.3603, 0.528, 0.25], ["V", "4c", 0.6258, 0.25, 0], ["O", "8e", 0.2107, 0.5651, 0.0286], ["O", "8e", 0.464, 0.231, 0.624], ["Cl", "4d", 0.0146, 0.808, 0.25]], "relaxed_in": "r²SCAN", "starting_structure": "a measured one from the Crystallography Open Database"}, "ground_state": {"method": "r²SCAN", "program": "our DFT code", "energy_above_hull_meV_per_atom": 0, "magnetic_order": "none"}, "notes_on_the_results": {"notes": ["The band edges are HSE06's, by our DFT code, 4.9 eV apart. Aligned by the mean electrostatic potential, HSE06's valence-band top lies 0.56 eV below r²SCAN's, and its conduction-band bottom 0.55 eV above r²SCAN's, whose gap is 3.82 eV with the supercell's settings. Unless it is said below, a deep level stays put while those edges move, so its depth changes by that edge's shift.", "The defect's levels aren't settled, since at a charge of −4 a run didn't finish or didn't settle.", "The study goes on without counting those runs of the defect, so none of the numbers below is settled. As the Fermi level rises through the gap, the defect's charge goes from +1 to 0, then −1, then −2, then −3. (+1/0) lies 0.72 eV above the valence-band top and 4.21 eV below the conduction-band bottom. (0/−1) lies 2.06 eV above the valence-band top and 2.87 eV below the conduction-band bottom. (−1/−2) lies 3.65 eV above the valence-band top and 1.28 eV below the conduction-band bottom. (−2/−3) lies 4.75 eV above the valence-band top and 0.18 eV below the conduction-band bottom.", "At a charge of −2, with four unpaired electrons and 76% of the atoms' spin on one Co, it has 4 O at 1.85 Å, where V had 4 O at 1.71 Å. At a charge of −3, with three unpaired electrons and 74% of the atoms' spin on one Co, it has 4 O at 1.89 Å, where V had 4 O at 1.71 Å. At a charge of −1, with five unpaired electrons and 66% of the atoms' spin on one Co, it has 4 O at 1.78 Å, where V had 4 O at 1.71 Å. At a charge of 0, with four unpaired electrons and 64% of the atoms' spin on one Co, it has 4 O at 1.73 Å, where V had 4 O at 1.71 Å. At a charge of +1, with one unpaired electron and 57% of the atoms' spin on one Co, it has 4 O at 1.66 Å, where V had 4 O at 1.71 Å.", "Formation energy, not settled: 0.72 eV with the Fermi level in mid-gap (0.40 eV at the valence-band top and −3.20 eV at the conduction-band bottom), under the conditions of growth that favour the defect most, with chemical potentials, counted from the elements at 0 K, of −1.86 eV for Co and −8.09 eV for V, in equilibrium with O₂ gas at 1000 K and 1 bar, solid CaO from the Materials Project, solid Ca₄OCl₆ from the Materials Project and solid Ca₂Co₅O₁₀ (structure by analogy). Where the energy is below zero, the defect would form until it had moved the Fermi level.", "At a charge of 0 the defect can capture an electron from the conduction-band bottom, which frees 2.87 eV. Its luminescence isn't settled, since its levels aren't, so these numbers are only for information. The atoms then move, by 1.9 amu^½ Å in mass-weighted distance, and give 1.19 eV to phonons, so the emission peaks at 1.68 eV. Of that relaxation, 0.41 eV is the correction for the cell's size, mostly for the ions' polarisation beyond it. The motion and its forces are only those within the cell. By the forces that set off that motion, the phonons' mean energy is 72 meV, and so the Huang–Rhys factor is 16. That makes the band 0.69 eV wide at half its height in the cold, and 0.73 eV at 300 K. The two states' parabolas cross 0.59 eV up, which is the classical barrier to capture without light. Any error in HSE06's gap passes into these energies.", "At a charge of −4 at least one starting structure didn't settle, or rearranged the whole cell, and is left out. Where Co has a partly filled d or f shell, its levels are less sure, since r²SCAN misplaces such a shell. The spin isn't settled, since with three unpaired electrons the charge of +1 lies only about 0.08 eV higher than with one; and with no unpaired electrons the charge of 0 lies only about 0.15 eV higher than with four. That near the conduction-band bottom, and at so high a charge, (−2/−3) may not lie in the gap at all, given the error of the correction for the cell's size."]}, "run_times": {"this_property": ["Our DFT code, r²SCAN single point (32 atoms, 24 k-points): 44 s on 4 vCPUs (Intel Xeon).", "Our DFT code, HSE06 single point with band energies (32 atoms, 12 k-points, bands at 1 k-point): 3.4 min on 16 vCPUs (Intel Xeon).", "Our DFT code, r²SCAN single point with band energies (32 atoms, 54 k-points, bands at 4 k-points): 11 s on 16 vCPUs (Intel Xeon).", "Our DFT code, r²SCAN DFPT Γ-point phonons, permittivity and Born charges with their ground state (32 atoms, 24 k-points, further k-points of its own for the field's response): 2.1 min on 16 vCPUs (Intel Xeon).", "pydefect, finite-size charge corrections, 37 runs: 2 to 3 s each on 4 vCPUs (AMD EPYC), summing to 83 s.", "Its runs, timed or not, include those on the perfect crystal, and any on an element, but not those behind its hull of competing phases."]}}